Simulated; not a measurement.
{"formula": "RbEuI3", "space_group": "Cmcm", "property": "magnetic ordering temperature, exchange couplings and magnons", "method": {"name": "r²SCAN+U (U = 5.4 eV on Eu) linear response, with a classical Monte Carlo", "program": "The DFT code and UppASD 6.0.2", "known_error": "It gave 0.5 to 2.9 times the measured one, and came within a quarter for none."}, "notes": ["These values belong to the calculated collinear order, which may well not be the real one, and another order would have others.", "The spins are turned slightly, with all the electrons free to relax, and the energy is mapped on E = −Σ J e·e over pairs of unit vectors, so a positive J favours parallel spins.", "The model leaves out anisotropy, which can hold a collinear order against a small gain.", "The Curie–Weiss temperature is much rougher than an ordering temperature, and can have the wrong sign where couplings compete.", "A coupling's neighbours are the number of such pairs that an atom of its first site has, on average.", "With the same couplings, quantum spins S would have mean-field and Curie–Weiss temperatures (S + 1)/S times as large as these classical ones.", "The model leaves out the spins' dipolar energy, which matters where they order at a few kelvin.", "With a U the couplings and magnons may still be too strong. Classical spins order too low, which can hide that in the temperature.", "The values leave out spin–orbit coupling.", "The remaining notes are on the crystal's structure and ground state.", "r²SCAN can make the volume of a compound of divalent Eu 5% too small.", "r²SCAN puts europium's filled 4f states too high, so the real gap may be much wider than r²SCAN's.", "With spin–orbit coupling a gap in r²SCAN+rVV10 is usually too narrow, so it needn't be nearer the real one than the gap without.", "r²SCAN+rVV10 can choose the wrong magnetic order, or give one to a crystal that really has none."], "caution": "Some of these results are doubtful; see the notes after them.", "structure": {"cell": {"a": 4.7, "b": 15.343, "c": 12.032}, "sites": [["Rb", "4c", 0, 0.2507, 0.25], ["Eu", "4a", 0, 0, 0], ["I", "4c", 0, 0.9303, 0.25], ["I", "8f", 0, 0.3603, 0.5551]], "relaxed_in": "r²SCAN+rVV10", "starting_structure": "a calculated one, made by putting other elements into a structure from the Materials Project or the Crystallography Open Database and relaxing it with the learned potential PET-OMat"}, "values": {"curie_temperature_K": null, "mean_field_temperature_K": null, "curie_weiss_temperature_K": -0.43, "model_keeps_the_order": false, "magnon_bandwidth_meV": null, "mean_spins_with_what_they_induce_μB": {"Eu": 7.0}, "chief_couplings": [{"pair": "Eu–Eu", "distance_Å": 4.7, "neighbours": 2, "J_meV": 0.21}, {"pair": "Eu–Eu", "distance_Å": 6.02, "neighbours": 2, "J_meV": -0.25}]}, "ground_state": {"method": "r²SCAN+rVV10", "program": "dft", "energy_above_hull_meV_per_atom": 0, "magnetic_order": "ferromagnetic", "kind_of_order_is_decided_in_this_method": false}, "notes_on_the_results": {"notes": ["Europium's couplings are weak, so they can be sensitive to the PAW data, to the U, and to the orbitals on which that acts, which here are orthogonalised pseudo-atomic ones.", "In this calculation it is an insulator.", "All of one atom's couplings add up to: Eu −0.11 meV. The model fades them out between 7 and 14 Å, and each sum is of the faded ones, though the chief couplings are given whole.", "Cooled in UppASD, the model ends in another collinear order, 0.52 meV per spin below this order. In that state the Eu–Eu pairs at 6.02 Å that are parallel in this order have a mean cosine of −1.00, and the Eu–Eu pairs at 10.42 Å that are parallel in this order have a mean cosine of −1.00.", "In a classical Monte Carlo (UppASD) the cooled state orders at 1.9 K, against 3.6 K in mean field. Since that state isn't the collinear order that was calculated, neither of its temperatures is given as a value. Couplings from small turns may not hold so far from the calculated order, so they suggest only that turning some spins would lower it.", "The response is on a k-mesh of 48 points, with a smearing of 0.05 eV.", "The remaining notes are on the crystal's structure and ground state.", "The magnetic order is undecided, since the lowest states are too close to rank with confidence.", "The gap depends on the order: in r²SCAN+rVV10 and on the same k-points, another state, with opposed spins and no net moment, has a gap that is 0.12 eV wider."]}, "run_times": {"this_property": ["r²SCAN+U single point (10 atoms, 48 k-points, spin-polarised, light settings): 30 s on 4 vCPUs (Intel Xeon).", "r²SCAN+U single point with exchange couplings (10 atoms, 48 k-points, spin-polarised): 3.5 min on 8 vCPUs (Intel Xeon).", "UppASD, classical Heisenberg Monte Carlo temperature scan with the model's ground state (2 spins and 44 couplings per cell, supercells of some thousands of spins): 2.6 min on 2 vCPUs (AMD EPYC).", "Together these used 35 vCPU-minutes."]}}